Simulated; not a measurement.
{"layers_of": "chd", "formula": "C6H8", "series": "Only the coverage changes.", "abbreviations": {"chd": "1,3-cyclohexadiene, C6H8"}, "face": "Rh(100)", "about": "Part of a network of reactions for the thermal atomic layer deposition of Rh on itself. The slab was cut from the crystal at rev-vdW-DF2's lattice (a = 3.811 Å), and is 7.6 Å thick, with its lowest 60% of atoms held. In rev-vdW-DF2 its surface energy is 14% above that of the lowest face that was tried, (111). In rev-vdW-DF2's tests of this slab with Cl, CO and an adatom, a finer k-mesh than the energies' moved an energy of adsorption by up to 0.01 eV (0.6%), a wider cell (where the site was the same) by 0.007 eV (0.4%), and more held layers by 0.02 eV (1.1%), where the percentages are of those energies' mean size.", "method": "Plane-wave PAW DFT in our DFT code. rev-vdW-DF2 made the structures and vibrations, from starts that learned potentials proposed, and r²SCAN+rVV10, optB88-vdW and RPBE are single points on those structures. optB88-vdW is close kin to rev-vdW-DF2, so their agreement shows little. RPBE has no dispersion, so it binds large fragments too weakly, to the slab and to each other. A star marks what is adsorbed. Energies are electronic, with no zero-point energy unless they say so. PET-MAD ran with D3 dispersion. The slab is Rh125, with its lowest 75 atoms held, in a cell of 1.82 nm² by 25 Å, with a dipole correction. Its k-mesh is 2×2 shifted for structures and 3×3 shifted for energies, which are extrapolated from a Gaussian smearing of 0.2 eV. Each energy had a search for lower electronic states. rev-vdW-DF2's also tested for a magnet, and the other methods have spin only where it found one. Each layer is the lowest that was found with every copy whole and touching the slab, and with no atom of the slab over about 1.8 Å from its site. It has to repeat with the cell, so an order that doesn't fit is missed. Copies may not come within bonding distance, of about 1.25 single bonds, except by metal, Si or B atoms, or as bare P. Nothing here tests a layer against breaking up, or against a compound of the film. The cell holds only a few copies, and some counts can't pack evenly in it. So where the binding jumps, and by how much, depends on the cell as well as on the ligand. ", "known_errors": ["Against 9 binding energies of H, O and small molecules on Ru, Rh and Ir, derived from measurements, the mean absolute error was 0.33 eV (29% of the mean size) in rev-vdW-DF2, 0.49 (43%) in r²SCAN+rVV10, 0.33 (29%) in optB88-vdW and 0.29 (25%) in RPBE. In rev-vdW-DF2, all of them were too strong. RPBE's error is mostly that of NH₃ and two alkanes, which it binds too weakly or not at all. In rev-vdW-DF2, 7 differences between them of over 0.2 eV (0.61 on average) were 25% off, and 100% had the right sign. So rev-vdW-DF2 missed our pass mark (0.2 eV and 25%, with differences under 50% off and 85% right in sign). Trends between faces are barely tested. No measured case had a halogen, a precursor or a large ligand, or was on Mo or a compound.", "Against the 7 densest layers seen in vacuum on Ru and Rh, the mean absolute error was 0.10 of a layer (17% of the mean size) in rev-vdW-DF2, 0.14 (23%) in r²SCAN+rVV10, 0.10 (17%) in optB88-vdW and 0.08 (14%) in RPBE. Ours end where one more molecule binds by under 30 kT, partly at assumed temperatures, and Cl's and Br's were 56% and 31% too dense in rev-vdW-DF2, though slow sticking may limit the measured ones. Against 2 measured falls of binding with coverage on Ru, the mean absolute error was 0.18 eV (41% of the mean size) in rev-vdW-DF2, 0.15 (34%) in r²SCAN+rVV10, 0.18 (40%) in optB88-vdW and 0.07 (16%) in RPBE. So rev-vdW-DF2 met our pass mark (20% in the layers, and 0.2 eV and 50% in the falls). No measured case was of a large ligand, or on Mo or a compound.", "For 42 random fragments and faces, a search twice as long from another seed differed by 0.010 eV a copy on average over 216 counts (4% of their mean change with coverage), and 0.24 at worst, where no atom of the slab had moved by over 0.8 Å. Where one had, it was 0.037 eV a copy on average over 69 counts (11% of their mean change with coverage), and 0.23 at worst.", "In 54 random cases with no spin in the narrower cells, VASP's r²SCAN+rVV10 gave the changes in a copy's mean energy with coverage within 0.011 eV of this program's on average (2.4% of their mean size), and 0.05 eV at worst."], "search": "At each count the learned potential PET-MAD began 48 to 112 relaxations, of ordered and random arrangements and of changes to the lowest. Another learned potential also ranked the lowest, with short anneals. DFT relaxed up to 4 of each count, and a lower one may exist.", "reaction": "chd(g) → chd*", "how_to_read": "A further copy's energy is the mean for those added since the row before. Structures have z from the clean slab's highest atom, and leave out H. Distances between copies leave out H.", "clean_face_in_rev-vdW-DF2": {"sides_Å": [[13.48, 0.0], [0.0, 13.48]], "repeats_of_its_smallest_cell": 25, "work_function_eV": 5.37, "highest_atoms_Å": "Rh 1.35 1.35 -1.83; Rh 1.35 4.04 -1.83; Rh 1.35 6.74 -1.83; Rh 1.35 9.43 -1.83; Rh 1.35 12.13 -1.83; Rh 4.04 1.35 -1.83; Rh 4.04 4.04 -1.83; Rh 4.04 6.74 -1.83; Rh 4.04 9.43 -1.83; Rh 4.04 12.13 -1.83; Rh 6.74 1.35 -1.83; Rh 6.74 4.04 -1.83; Rh 6.74 6.74 -1.83; Rh 6.74 9.43 -1.83; Rh 6.74 12.13 -1.83; Rh 9.43 1.35 -1.83; Rh 9.43 4.04 -1.83; Rh 9.43 6.74 -1.83; Rh 9.43 9.43 -1.83; Rh 9.43 12.13 -1.83; Rh 12.13 1.35 -1.83; Rh 12.13 4.04 -1.83; Rh 12.13 6.74 -1.83; Rh 12.13 9.43 -1.83; Rh 12.13 12.13 -1.83; Rh 0.00 0.00 0.00; Rh 0.00 2.70 0.00; Rh 0.00 5.39 0.00; Rh 0.00 8.09 0.00; Rh 0.00 10.78 0.00; Rh 2.69 0.00 0.00; Rh 2.69 2.70 0.00; Rh 2.70 5.39 0.00; Rh 2.70 8.09 0.00; Rh 2.69 10.78 0.00; Rh 5.39 0.00 0.00; Rh 5.39 2.70 0.00; Rh 5.39 5.39 0.00; Rh 5.39 8.09 0.00; Rh 5.39 10.78 0.00; Rh 8.09 0.00 0.00; Rh 8.09 2.70 0.00; Rh 8.09 5.39 0.00; Rh 8.09 8.09 0.00; Rh 8.09 10.78 0.00; Rh 10.78 0.00 0.00; Rh 10.78 2.70 0.00; Rh 10.78 5.39 0.00; Rh 10.78 8.09 0.00; Rh 10.78 10.78 0.00"}, "layers": [{"copies": 1, "per_nm²": 0.6, "each_further_copy_eV": {"rev-vdW-DF2": -2.7, "r²SCAN+rVV10": -3.14, "optB88-vdW": -2.61, "RPBE": -1.05, "range": "2.09 eV, 88% of their mean size (0.53 eV without RPBE)", "signs": "agree"}, "in_rev-vdW-DF2": {"copies_by_their_bonds": {"C to 1 Rh (×4); H to 1 Rh": 1}, "bonds_to_the_slab_Å": {"C–Rh": "2.13 to 2.30", "H–Rh": "1.89"}, "mean_bader_charge_e": -0.09, "work_function_eV": 4.77, "largest_move_of_a_slab_atom_Å": 0.1, "structure_Å": "C 6.16 10.94 2.12; C 5.29 9.80 2.16; C 5.81 8.45 2.17; C 7.25 8.25 2.58; C 8.02 9.52 2.94; C 7.61 10.75 2.15"}}, {"copies": 2, "per_nm²": 1.1, "each_further_copy_eV": {"rev-vdW-DF2": -2.63, "r²SCAN+rVV10": -3.07, "optB88-vdW": -2.54, "RPBE": -0.96, "range": "2.11 eV, 92% of their mean size (0.53 eV without RPBE)", "signs": "agree"}, "mean_of_all_copies_eV": {"rev-vdW-DF2": -2.67, "r²SCAN+rVV10": -3.11, "optB88-vdW": -2.58, "RPBE": -1.0}, "in_rev-vdW-DF2": {"copies_by_their_bonds": {"C to 1 Rh (×4); H to 1 Rh": 2}, "bonds_to_the_slab_Å": {"C–Rh": "2.13 to 2.29", "H–Rh": "1.89"}, "to_the_nearest_other_copy_Å": "4.98", "mean_bader_charge_e": -0.13, "work_function_eV": 4.31, "largest_move_of_a_slab_atom_Å": 0.1, "structure_Å": "C 5.56 3.46 2.12; C 4.43 2.59 2.16; C 3.07 3.10 2.17; C 2.86 4.55 2.58; C 4.13 5.32 2.95; C 5.37 4.92 2.15; C 10.01 10.59 2.12; C 10.88 11.72 2.16; C 10.38 13.09 2.17; C 8.94 13.30 2.58; C 8.16 12.03 2.95; C 8.56 10.80 2.15"}}, {"copies": 3, "per_nm²": 1.7, "each_further_copy_eV": {"rev-vdW-DF2": -2.41, "r²SCAN+rVV10": -2.86, "optB88-vdW": -2.33, "RPBE": -0.57, "range": "2.29 eV, 112% of their mean size (0.53 eV without RPBE)", "signs": "agree"}, "mean_of_all_copies_eV": {"rev-vdW-DF2": -2.58, "r²SCAN+rVV10": -3.02, "optB88-vdW": -2.5, "RPBE": -0.86}, "in_rev-vdW-DF2": {"copies_by_their_bonds": {"C to 1 Rh (×4); H to 1 Rh": 2, "C to 1 Rh (×4)": 1}, "bonds_to_the_slab_Å": {"C–Rh": "2.12 to 2.28", "H–Rh": "1.91 to 1.92"}, "to_the_nearest_other_copy_Å": "3.69 to 4.15", "mean_bader_charge_e": -0.19, "work_function_eV": 3.98, "largest_move_of_a_slab_atom_Å": 0.17, "structure_Å": "C 6.33 10.94 2.15; C 5.21 10.04 2.13; C 5.44 8.60 2.17; C 6.68 8.24 2.99; C 7.94 9.02 2.60; C 7.70 10.46 2.16; C 9.72 4.75 1.97; C 9.71 3.29 1.93; C 10.90 2.56 2.26; C 12.01 3.26 3.02; C 12.16 4.76 2.77; C 10.92 5.47 2.26; C 5.46 3.55 2.17; C 4.56 2.44 2.12; C 3.12 2.68 2.15; C 2.75 3.91 2.97; C 3.54 5.17 2.59; C 4.98 4.93 2.16"}}, {"copies": 4, "per_nm²": 2.2, "each_further_copy_eV": {"rev-vdW-DF2": -2.34, "r²SCAN+rVV10": -2.69, "optB88-vdW": -2.26, "RPBE": -0.53, "range": "2.16 eV, 110% of their mean size (0.43 eV without RPBE)", "signs": "agree"}, "mean_of_all_copies_eV": {"rev-vdW-DF2": -2.52, "r²SCAN+rVV10": -2.94, "optB88-vdW": -2.44, "RPBE": -0.78}, "in_rev-vdW-DF2": {"copies_by_their_bonds": {"C to 1 Rh (×4)": 2, "C to 1 Rh (×4); H to 1 Rh": 1, "C to 1 Rh (×3); C to 2 Rh": 1}, "bonds_to_the_slab_Å": {"C–Rh": "2.12 to 2.52", "H–Rh": "1.92"}, "to_the_nearest_other_copy_Å": "3.80 to 4.01", "mean_bader_charge_e": -0.25, "work_function_eV": 3.87, "largest_move_of_a_slab_atom_Å": 0.16, "structure_Å": "C 12.85 4.62 2.00; C 11.38 4.57 2.02; C 10.74 3.25 2.07; C 11.42 2.11 2.82; C 12.93 2.29 3.00; C 13.56 3.32 2.08; C 3.44 5.97 2.00; C 3.46 7.44 2.02; C 4.78 8.11 2.08; C 5.91 7.45 2.87; C 5.80 5.92 2.99; C 4.75 5.29 2.07; C 12.73 11.00 2.12; C 13.60 9.87 2.16; C 13.08 8.51 2.17; C 11.63 8.31 2.62; C 10.88 9.60 2.98; C 11.28 10.81 2.16; C 5.98 -1.14 1.89; C 7.44 -1.09 1.95; C 8.12 0.13 2.26; C 7.38 1.34 2.78; C 5.89 1.10 3.08; C 5.22 0.02 2.26"}}, {"copies": 5, "per_nm²": 2.8, "each_further_copy_eV": {"rev-vdW-DF2": -1.85, "r²SCAN+rVV10": -2.52, "optB88-vdW": -1.61, "RPBE": 0.43, "range": "2.95 eV, 184% of their mean size (0.91 eV without RPBE)", "signs": "differ, but only by RPBE's"}, "mean_of_all_copies_eV": {"rev-vdW-DF2": -2.39, "r²SCAN+rVV10": -2.86, "optB88-vdW": -2.27, "RPBE": -0.54}, "in_rev-vdW-DF2": {"copies_by_their_bonds": {"C to 1 Rh (×3); C to 2 Rh; H to 1 Rh": 5}, "bonds_to_the_slab_Å": {"C–Rh": "2.12 to 2.39", "H–Rh": "1.99"}, "to_the_nearest_other_copy_Å": "3.50", "mean_bader_charge_e": -0.28, "work_function_eV": 3.54, "largest_move_of_a_slab_atom_Å": 0.16, "structure_Å": "C 5.97 1.44 1.79; C 7.42 1.56 1.89; C 8.04 2.79 2.28; C 7.22 3.93 2.87; C 5.78 3.52 3.21; C 5.15 2.55 2.24; C 3.27 6.83 1.79; C 4.73 6.95 1.89; C 5.35 8.18 2.28; C 4.53 9.31 2.87; C 3.08 8.91 3.21; C 2.46 7.94 2.24; C 0.58 -1.25 1.79; C 2.03 -1.14 1.89; C 2.65 0.10 2.28; C 1.83 1.23 2.87; C 0.39 0.83 3.21; C -0.24 -0.15 2.24; C 11.36 4.14 1.79; C 12.81 4.25 1.89; C 13.43 5.49 2.28; C 12.61 6.62 2.87; C 11.17 6.22 3.21; C 10.54 5.24 2.24; C 8.66 9.53 1.79; C 10.12 9.64 1.89; C 10.74 10.88 2.28; C 9.92 12.01 2.87; C 8.48 11.61 3.21; C 7.85 10.63 2.24"}}, {"copies": 6, "per_nm²": 3.3, "each_further_copy_eV": {"rev-vdW-DF2": 2.15, "r²SCAN+rVV10": 2.27, "optB88-vdW": 1.81, "RPBE": 3.21, "range": "1.40 eV, 59% of their mean size (0.46 eV without RPBE)", "signs": "agree"}, "mean_of_all_copies_eV": {"r²SCAN+rVV10": -2.0, "optB88-vdW": -1.59, "RPBE": 0.09}, "in_rev-vdW-DF2": {"copies_by_their_bonds": {"C to 1 Rh (×2)": 2, "C to 1 Rh (×2); C to 2 Rh (×2); H to 1 Rh": 1, "C to 1 Rh (×3); C to 2 Rh": 1, "C to 1 Rh (×2); H to 1 Rh": 1, "C to 1 Rh (×4); H to 1 Rh": 1}, "bonds_to_the_slab_Å": {"C–Rh": "2.07 to 2.54", "H–Rh": "1.93 to 2.01"}, "to_the_nearest_other_copy_Å": "3.26 to 3.36", "mean_bader_charge_e": -0.25, "work_function_eV": 3.71, "largest_move_of_a_slab_atom_Å": 0.17, "structure_Å": "C 8.69 14.71 1.80; C 10.14 14.61 1.86; C 10.78 13.39 2.25; C 9.98 12.24 2.84; C 8.55 12.63 3.21; C 7.89 13.61 2.27; C 2.00 11.87 1.93; C 0.54 11.97 1.84; C -0.26 10.84 2.22; C 0.35 9.77 3.09; C 1.81 9.44 2.77; C 2.61 10.62 2.25; C 10.56 7.31 2.00; C 10.11 8.13 3.15; C 9.44 7.56 4.17; C 9.04 6.11 4.22; C 9.72 5.24 3.13; C 9.77 6.04 1.83; C 5.76 3.39 2.12; C 4.66 2.49 2.17; C 3.29 2.97 2.16; C 3.07 4.41 2.62; C 4.33 5.21 2.97; C 5.53 4.84 2.12; C 5.71 11.00 3.17; C 6.01 10.24 1.93; C 5.55 8.82 2.04; C 6.29 8.15 3.18; C 5.83 8.86 4.49; C 5.63 10.34 4.34; C 13.40 5.56 3.20; C 13.02 4.79 1.99; C 13.44 3.36 2.08; C 12.86 2.70 3.32; C 13.48 3.43 4.55; C 13.59 4.93 4.37"}}], "denser_layers": "The search stopped once further copies bound over 3.5 eV more weakly than a lone one on PET-MAD. Beyond 5 in the cell further copies are unbound against chd(g) in every method, so those rows are forced packings. A real layer may saturate well before that.", "lower_structures": ["In rev-vdW-DF2, with 2 in the cell, a start in which a copy broke up ended 0.63 eV a cell lower, so that layer is at best metastable."], "whether_the_methods_agree_on_further_copies": {"margin_eV": 0.05, "on_each_member's_sign": {"agree": 5, "disagree": 1}, "on_each_pair's_order": {"agree": 14, "disagree": 0, "too_close_to_tell": 1}}, "run_times": ["a search for a fragment's layers with the learned potential PET-MAD (209 atoms): 3,848 s on 16 vCPUs (Intel Xeon).", "anneals by molecular dynamics, and relaxations with a learned potential, and not DFT, 6 runs (139 to 209 atoms): 92 to 134 s each on one shared H100.", "relaxations with a learned potential, and not DFT, 6 runs (139 to 209 atoms): 1 to 2 s each on one shared H100.", "rev-vdW-DF2 relaxation of a slab in our DFT code, 26 runs (125 to 209 atoms): 207 to 1,178 s each on 16 vCPUs (AMD EPYC, Intel Xeon).", "a run of our DFT code that needed more memory, 6 runs (125 to 195 atoms): 290 to 912 s each on 16 vCPUs (AMD EPYC, Intel Xeon).", "rev-vdW-DF2 single point on a slab in our DFT code, with a search for lower electronic states, 7 runs (125 to 209 atoms): 360 to 1,073 s each on 32 vCPUs (AMD EPYC, Intel Xeon).", "r²SCAN+rVV10 single point on a slab in our DFT code, with a search for lower electronic states, 6 runs (125 to 195 atoms): 498 to 897 s each on 16 vCPUs (AMD EPYC, Intel Xeon).", "optB88-vdW single point on a slab in our DFT code, with a search for lower electronic states, 6 runs (125 to 195 atoms): 151 to 738 s each on 16 vCPUs (AMD EPYC, Intel Xeon).", "RPBE single point on a slab in our DFT code, with a search for lower electronic states, 6 runs (125 to 195 atoms): 160 to 340 s each on 16 vCPUs (AMD EPYC, Intel Xeon).", "rev-vdW-DF2 single point on a slab in our DFT code, with a search for lower electronic states (125 atoms): 210 s on 16 vCPUs (Intel Xeon).", "r²SCAN+rVV10 single point on a slab in our DFT code, with a search for lower electronic states (209 atoms): 253 s on 32 vCPUs (AMD EPYC).", "optB88-vdW single point on a slab in our DFT code, with a search for lower electronic states (209 atoms): 129 s on 32 vCPUs (AMD EPYC).", "RPBE single point on a slab in our DFT code, with a search for lower electronic states (209 atoms): 329 s on 32 vCPUs (Intel Xeon)."]}